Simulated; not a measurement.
{"formula": "LaSnBr5", "space_group": "P2_1/m", "property": "relaxed structure and formation energy", "method": {"name": "r²SCAN+rVV10", "program": "dft", "known_error": "On layered crystals in our tests, it missed measured formation enthalpies by 0.08 eV per atom and volumes by 1.9% on average. Its competing phases and elements may have used any of our builds. Put on one zero, their energies agreed within 0.13 meV per atom in nine of ten, but about one magnetic run in fifty ended in another state."}, "notes": ["The values with spin–orbit coupling rest on a further run, with no atom moved. All the others leave it out.", "The hull is built from a list of measured and predicted phases of these elements, in the same method. Most of those were relaxed by a learned potential and then loosely by DFT, which in a few left the potential's cell as it was.", "A label such as Br1 counts that element's sites, in the structure's order.", "Our list of phases has no other structure of this formula, so none was compared.", "The gap of a halide in r²SCAN+rVV10 is typically 25 to 35% too narrow, by our tests."], "structure": {"cell": {"a": 7.781, "b": 4.407, "c": 13.533, "beta": 89.03}, "sites": [["La", "2e", 0.082, 0.25, 0.1542], ["Sn", "2e", 0.5848, 0.25, 0.6347], ["Br", "2e", 0.1421, 0.25, 0.7779], ["Br", "2e", 0.1423, 0.25, 0.3775], ["Br", "2e", 0.4485, 0.25, 0.1771], ["Br", "2e", 0.6547, 0.25, 0.4289], ["Br", "2e", 0.806, 0.25, 0.9886]], "relaxed_in": "r²SCAN+rVV10", "before_relaxation": {"source": "a calculated one from the Alexandria database", "space_group": "P2_1/m", "cell": {"a": 8.358, "b": 4.457, "c": 14.156, "beta": 93.37}, "sites": [["La", "2e", 0.0897, 0.25, 0.1497], ["Sn", "2e", 0.5949, 0.25, 0.6309], ["Br", "2e", 0.1118, 0.25, 0.7894], ["Br", "2e", 0.1521, 0.25, 0.3681], ["Br", "2e", 0.4323, 0.25, 0.1853], ["Br", "2e", 0.6417, 0.25, 0.432], ["Br", "2e", 0.8155, 0.25, 0.9858]]}}, "values": {"formation_energy_eV_per_atom": -1.599, "energy_above_hull_meV_per_atom": 72, "cohesive_energy_eV_per_atom": 3.76, "band_gap_eV": 2.77, "gap_is_direct": false, "least_direct_gap_eV": 2.92, "density_g_per_cm3": 4.7, "volume_Å3_per_atom": 33.14, "magnetic_order": "none", "formation_energy_with_spin_orbit_eV_per_atom": -1.593, "band_gap_with_spin_orbit_eV": 2.71, "least_direct_gap_with_spin_orbit_eV": 2.86, "dimensions_of_bonding": 2, "is_polar": false, "nearest_neighbours_Å": {"Sn–Br": 2.83, "La–Br": 2.87}, "neighbours": {"La": "7 Br at 2.87 to 3.13 Å", "Sn": "7 Br at 2.83 to 3.38 Å [1 more Br at 3.92 Å]", "Br1": "2 La at 2.95 Å (97° apart)", "Br2 and Br3": "2 Sn at 3.06 to 3.38 Å and 1 La at 2.87 to 3.07 Å", "Br4": "3 Sn (1 at 2.83 and 2 at 3.02 Å)", "Br5": "3 La (2 at 3.05 and 1 at 3.13 Å)"}, "lowest_mixture_of_other_formulas": [{"formula": "LaBr3", "space_group": "P6_3/m", "share_of_atoms": 0.571, "formation_energy_eV_per_atom": -2.301, "structure_is_from": "the Materials Project"}, {"formula": "SnBr2", "space_group": "Pnma", "share_of_atoms": 0.429, "formation_energy_eV_per_atom": -0.832, "structure_is_from": "the Materials Project"}], "energy_above_that_mixture_meV_per_atom": 72}, "notes_on_the_results": {"notes": ["DFT reaches this structure both by itself and after a learned potential has taken the relaxation's first steps. No distortion of lower symmetry was looked for, except any that an order of spins or orbitals brings, so the crystal may be unstable against one.", "Through its 7 Br, La shares edges with 4 La and 2 Sn. Through its 7 Br, Sn shares faces with 2 Sn, and edges with 2 La and 2 Sn.", "The strongest bonds, judged by their lengths, form layers, and the shortest contact between those is Br–Br at 3.74 Å.", "The formation energy is relative to double hcp La, grey Sn and solid Br₂.", "No moments survive from a start with parallel spins.", "The band gap is indirect, from a point near k = (0.5, 0.28, 0.5) to the zone-boundary point k = (0.5, 0, 0). The least direct gap lies at the zone-boundary point k = (0.5, 0, 0). Here k is in the reciprocal axes of the conventional cell."]}, "run_times": {"relaxation_and_ground_state": ["The learned potential PET-MAD, first guess at the structure, which DFT may not use (14 atoms): 9 s on 4 vCPUs (Intel Xeon).", "r²SCAN+rVV10 single point, 2 runs (14 atoms): 9 s (16 k-points) and 15 s (24 k-points, spin-polarised) on 4 vCPUs (Intel Xeon).", "r²SCAN+rVV10 single point (14 atoms, 24 k-points, spin-polarised): 12 s on 16 vCPUs (Intel Xeon).", "r²SCAN+rVV10 relaxation, 4 runs (14 atoms): from 4 s (16 k-points, 2 steps) to 37 s (12 k-points, 9 steps) on 16 vCPUs, summing to 58 s.", "r²SCAN+rVV10 single point with band energies, 2 runs (14 atoms, 24 k-points): 18 s (bands at 56 k-points) and 20 s (bands at 14 k-points) on 16 vCPUs (Intel Xeon).", "r²SCAN+rVV10+SOC single point with band energies (14 atoms, 16 k-points, bands at 14 k-points): 19 s on 16 vCPUs (Intel Xeon).", "Together these used 36 vCPU-minutes."]}}